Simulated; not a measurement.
{"formula": "Cs2Sc2ZrTe6", "space_group": "C2/m", "property": "spin–orbit splittings at the band edges", "method": {"name": "r²SCAN with spin–orbit coupling", "program": "dft", "known_error": "In our tests on 11 semiconductors with no atom heavier than tellurium, r²SCAN's split-off energies were typically 5% under the measured ones (in Carrier and Wei, arXiv:cond-mat/0403409), while its gaps are usually too narrow, and its spin splittings have had only one test against measurement (Sakano et al., arXiv:1205.3005)."}, "notes": ["The bands, and so the gap, were made self-consistent with spin–orbit coupling, with no atom moved.", "The crystal has an inversion, which with time reversal keeps every level twofold, so no band's spins are split.", "Coordinates of k are in the reciprocal axes of the conventional cell.", "The remaining notes are on the crystal's structure and ground state.", "Without spin–orbit coupling, a narrow gap in r²SCAN+rVV10 of a compound of Sb, Te, Hg or Tl can be too wide as well as too narrow.", "With spin–orbit coupling a gap in r²SCAN+rVV10 is usually too narrow, so it needn't be nearer the real one than the gap without."], "caution": "Some of these results are doubtful; see the notes after them.", "structure": {"cell": {"a": 7.243, "b": 12.564, "c": 9.372, "beta": 105.09}, "sites": [["Cs", "4g", 0, 0.1664, 0], ["Sc", "4h", 0, 0.332, 0.5], ["Zr", "2c", 0, 0, 0.5], ["Te", "4i", 0.2735, 0, 0.3172], ["Te", "8j", 0.2297, 0.1641, 0.6839]], "relaxed_in": "r²SCAN+rVV10", "starting_structure": "a calculated one from the Alexandria database"}, "values": {"r²SCAN_gap_without_the_coupling_eV": 0.68, "r²SCAN_gap_with_the_coupling_eV": 0.38, "valence_top_at": "Γ", "conduction_bottom_at": "zone-boundary point k = (0, 1, 0)", "valence_spin_splitting_meV": 0, "valence_spin_splitting_coefficient_α_eV_Å": 0, "conduction_spin_splitting_meV": 0, "conduction_spin_splitting_coefficient_α_eV_Å": 0}, "ground_state": {"method": "r²SCAN+rVV10", "program": "dft", "energy_above_hull_meV_per_atom": 0, "magnetic_order": "none"}, "notes_on_the_results": {"notes": ["Without the coupling, the valence edge at Γ has three levels within 873 meV. With it, the second pair of levels there lies 419 meV lower than the first, and the third 1.41 eV lower. The closest fit to one threefold level has a split-off energy of 900 meV. That doesn't count as a value, since levels so far apart may be unrelated, and fit by chance.", "Without the coupling, the conduction edge isn't a threefold level that lies clear of the other bands, so it gets no split-off energy."]}, "run_times": {"this_property": ["r²SCAN single point, 2 runs (11 atoms): 16 s (24 k-points) and 35 s (100 k-points) on 4 vCPUs (Intel Xeon).", "r²SCAN single point with band energies, 3 runs (11 atoms, 75 k-points): from 8 s (bands at 34 k-points) to 17 s (bands at 117 k-points) on 16 vCPUs (AMD EPYC), summing to 36 s.", "r²SCAN+SOC single point with band energies (11 atoms, 40 k-points, with a search for the band edges over many further k-points): 15 s on 16 vCPUs (AMD EPYC).", "Together these used 17 vCPU-minutes."]}}